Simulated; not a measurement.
{"material": "Ag(001) on N-ended Ta₂N(0001) (ε-Fe₂N structure)", "family": "metal films on conducting carbides and nitrides", "design": {"metal": "Ag(001)", "substrate": "Ta2N(0001):N"}, "interface": "Ag(001) on N-ended Ta₂N(0001) (ε-Fe₂N structure)", "metal_structure": "fcc", "model": "A clean film on a clean face, at 0 K. It is strained to a common cell with at least six of its atoms to a layer, and never to a smaller one or a multiple of that, even where the two lattices match, so it usually meets the face at many different sites. The work of adhesion is the work to part them, or twice the metal's surface energy if that is less. The contact angle follows from it by the Young–Dupré equation.", "method": "r²SCAN+rVV10 with PAW at 450 eV, in the DFT code. The learned potential PET-MAD searched for the face's reconstruction and the film's placing, and DFT relaxed the lowest that it found, with the ceramic's lower half held and the film's outer layers rigid. There is no dipole correction. Each material's crystal and surface energy, and an insulator's band edges, were calculated once beforehand, and aren't among this design's timed runs.", "check_against_measurements": {"summary": "The work of adhesion was compared with published wetting, mostly read at second hand (Samsonov 1980, Xiao 1996, Nicholas 1998, Frage 2002, and others). Nearly all is of liquid drops, whose works were divided by 0.78, the median ratio of the liquids' measured tensions to the calculated surface energies. Only six pairs on these crystals were scored, too few for a verdict. Changes between Ag, Cu, Co and Ni on TiN were 0.89 J/m² off, against 1.68 for predicting none. The one change of substrate was 2.7 J/m² off, against a single doubtful angle for Co on ZrN, so the least change is supported only for a change of metal. On TiN and TiC, Ag, Cu, Co and Sn came out 0.5 to 1.2 J/m² too high. Pairs that reacted in the laboratory or were disputed were left out, though some are allowed here, such as Co on TiC. The angle was not scored, and the height is unchecked. Those six are all on the rock salt structure. Two that were found later, Cu on Mo₂C and Ag on Ti₂SnC, were missed by 0.1 and 0.2 J/m². The second was calculated to wet fully, so its value is just twice silver's surface energy. The other structures are unchecked, as are films of Sb, Bi and compounds.", "properties": {"work of adhesion": {"bar": "missed, with an error in a change of 1.30 J/m² where at most 0.45 was allowed, on 4 independent changes where 8 were needed", "least_change_taken_as_resolved": "1.5 J/m²"}}}, "warnings": ["This face's ending names its highest atoms, or an ionic crystal's highest cation, which needn't make up its whole outer plane."], "work_of_adhesion_J_per_m2": 1.35, "work_to_part_J_per_m2": 1.35, "work_to_part_before_sides_relax_J_per_m2": 1.52, "work_to_part_by_PET_MAD_J_per_m2": 1.09, "given_back_as_sides_relax_J_per_m2": {"film": 0.09, "ceramic": 0.08}, "contact_angle_degrees": 87, "metal_surface_energy_J_per_m2": 1.29, "ceramic_surface_energy_mean_of_both_faces_J_per_m2": 3.24, "first_layer_above_highest_ceramic_atom_angstrom": 1.95, "first_layer_to_nearest_ceramic_atom": {"Ag–Ta": {"least_angstrom": 3.02, "mean_angstrom": 3.21, "film_atoms": 15, "film_atoms_near_the_least": 13, "near_means_within_angstrom": 0.35}, "Ag–N": {"least_angstrom": 2.18, "mean_angstrom": 2.52, "film_atoms": 15, "film_atoms_near_the_least": 11, "near_means_within_angstrom": 0.35}}, "in_the_top_angstrom_of_a_cell_of_the_bare_face": "2 N and 3 Ta", "area_angstrom2": 120.7, "film_principal_strains": [0.0033, -0.0345], "angle_as_laid_between_film_shortest_in_plane_bond_and_face_shortest_repeat_degrees": 12.2, "k_mesh": [3, 2, 1], "crystals": ["Ta₂N is indexed in P-31m, with a = 5.279 Å, c = 4.921 Å, as DFT relaxed it. It started from the Materials Project's entry mp-1079438, which PET-MAD relaxed first."], "structure_relaxed_by_PET_MAD": {"cell_angstrom": [[-0.0, 9.143, 0.0], [-13.197, -4.572, 0.0], [0.0, 0.0, 27.587]], "elements": ["Ta", "Ta", "Ta", "Ta", "Ta", "Ta", "Ta", "Ta", "Ta", "Ta", "Ta", "Ta", "Ta", "Ta", "Ta", "N", "N", "N", "N", "N", "Ta", "Ta", "Ta", "Ta", "Ta", "Ta", "Ta", "Ta", "Ta", "Ta", "Ta", "Ta", "Ta", "Ta", "Ta", "N", "N", "N", "N", "N", "N", "N", "N", "N", "N", "Ta", "Ta", "Ta", "Ta", "Ta", "Ta", "Ta", "Ta", "Ta", "Ta", "Ta", "Ta", "Ta", "Ta", "Ta", "N", "N", "N", "N", "N", "Ta", "Ta", "Ta", "Ta", "Ta", "Ta", "Ta", "Ta", "Ta", "Ta", "Ta", "Ta", "Ta", "Ta", "Ta", "N", "N", "N", "N", "N", "N", "N", "N", "N", "N", "Ag", "Ag", "Ag", "Ag", "Ag", "Ag", "Ag", "Ag", "Ag", "Ag", "Ag", "Ag", "Ag", "Ag", "Ag", "Ag", "Ag", "Ag", "Ag", "Ag", "Ag", "Ag", "Ag", "Ag", "Ag", "Ag", "Ag", "Ag", "Ag", "Ag", "Ag", "Ag", "Ag", "Ag", "Ag", "Ag", "Ag", "Ag", "Ag", "Ag", "Ag", "Ag", "Ag", "Ag", "Ag", "Ag", "Ag", "Ag", "Ag", "Ag", "Ag", "Ag", "Ag", "Ag", "Ag", "Ag", "Ag", "Ag", "Ag", "Ag"], "positions_angstrom": [[-8.836, 2.978, 5.5], [-3.557, 2.978, 5.5], [-6.196, -1.594, 5.5], [-11.475, -1.594, 5.5], [-0.917, 7.549, 5.5], [-6.198, 1.595, 5.501], [-0.918, 1.595, 5.501], [-3.558, 6.167, 5.501], [-8.837, -2.977, 5.501], [-11.476, 1.595, 5.501], [-8.715, -0.001, 5.504], [-3.436, -0.001, 5.504], [-6.075, 4.571, 5.504], [-11.354, 4.571, 5.504], [-0.796, 4.571, 5.504], [-5.278, 0.0, 6.625], [-13.197, -4.572, 6.625], [-2.639, 4.572, 6.625], [-7.918, 4.572, 6.625], [-10.557, 0.0, 6.625], [-9.684, 1.514, 7.87], [-4.405, 1.514, 7.87], [-7.045, 6.085, 7.87], [-12.324, -3.058, 7.87], [-1.766, 6.085, 7.87], [-7.045, 3.058, 7.87], [-1.766, 3.058, 7.87], [-4.405, -1.513, 7.87], [-9.684, -1.513, 7.87], [-12.324, 3.058, 7.87], [-7.027, -0.0, 7.868], [-1.748, -0.0, 7.868], [-4.387, 4.572, 7.868], [-9.666, 4.572, 7.868], [-12.306, -0.0, 7.868], [-7.918, 1.524, 9.115], [-2.64, 1.524, 9.115], [-5.279, 6.096, 9.115], [-10.558, -3.048, 9.115], [-0.0, 6.096, 9.115], [-10.558, 3.048, 9.115], [-5.279, 3.048, 9.115], [-7.918, -1.524, 9.115], [0.0, 3.048, 9.115], [-2.64, 7.62, 9.115], [-8.803, 3.036, 10.385], [-3.522, 3.043, 10.378], [-6.168, -1.541, 10.37], [-11.441, -1.532, 10.383], [-0.882, 7.613, 10.379], [-6.164, 1.528, 10.366], [-0.882, 1.534, 10.379], [-3.526, 6.102, 10.378], [-8.801, 6.096, 10.386], [-11.44, 1.529, 10.382], [-8.79, -0.005, 10.385], [-3.51, -0.002, 10.367], [-6.148, 4.571, 10.386], [-11.429, 4.572, 10.385], [-0.869, 4.573, 10.379], [-5.279, -0.002, 11.536], [-13.205, -4.566, 11.565], [-2.642, 4.583, 11.559], [-7.914, 4.56, 11.57], [-10.552, -0.004, 11.569], [-9.66, 1.525, 12.813], [-4.385, 1.541, 12.76], [-7.035, 6.085, 12.823], [-12.322, -3.027, 12.81], [-1.762, 6.129, 12.797], [-7.01, 3.011, 12.804], [-1.755, 3.048, 12.793], [-4.408, 7.598, 12.779], [-9.677, -1.548, 12.816], [-12.318, 3.046, 12.81], [-7.053, -0.023, 12.777], [-1.806, 0.013, 12.785], [-4.41, 4.569, 12.818], [-9.692, 4.563, 12.816], [-12.339, 0.005, 12.793], [-7.894, 1.5, 13.8], [-2.652, 1.541, 13.808], [-5.275, 6.092, 13.825], [-10.566, -3.067, 13.817], [-13.21, 1.526, 13.777], [-10.558, 3.03, 13.787], [-5.26, 3.02, 13.822], [-7.915, -1.536, 13.814], [-13.207, -1.515, 13.806], [-2.662, 7.634, 13.804], [-10.041, 9.135, 15.485], [-8.892, 6.524, 15.807], [-8.099, 13.023, 15.532], [-12.534, 8.08, 15.895], [-11.472, 5.429, 15.854], [-10.672, 11.837, 15.935], [-15.137, 7.027, 15.858], [-13.966, 4.42, 15.609], [-13.338, 10.828, 15.936], [-17.835, 6.202, 15.81], [-16.703, 3.56, 15.845], [-15.91, 9.684, 15.507], [-7.33, 10.059, 15.874], [-19.396, 2.828, 15.746], [-18.618, 9.081, 15.814], [-8.973, 10.923, 17.94], [-8.066, 8.213, 17.903], [-7.137, 5.484, 17.858], [-11.575, 9.939, 17.917], [-10.676, 7.264, 17.916], [-9.737, 4.537, 17.91], [-14.27, 9.022, 17.913], [-13.322, 6.272, 17.93], [-12.411, 3.589, 17.934], [-16.882, 8.112, 17.876], [-15.96, 5.349, 17.932], [-15.041, 2.641, 17.922], [-19.55, 7.288, 17.878], [-18.613, 4.488, 17.888], [-17.666, 1.727, 17.854], [-9.802, 9.065, 20.049], [-8.923, 6.322, 20.049], [-8.043, 12.723, 20.049], [-12.442, 8.151, 20.049], [-11.562, 5.408, 20.049], [-10.682, 11.808, 20.049], [-15.081, 7.236, 20.049], [-14.202, 4.494, 20.049], [-13.322, 10.894, 20.049], [-17.721, 6.322, 20.049], [-16.841, 3.579, 20.049], [-15.961, 9.98, 20.049], [-7.163, 9.98, 20.049], [-19.48, 2.665, 20.049], [-18.601, 9.065, 20.049], [-8.923, 10.894, 22.087], [-8.043, 8.151, 22.087], [-7.163, 5.408, 22.087], [-11.562, 9.98, 22.087], [-10.682, 7.237, 22.087], [-9.802, 4.494, 22.087], [-14.202, 9.065, 22.087], [-13.322, 6.322, 22.087], [-12.442, 3.579, 22.087], [-16.841, 8.151, 22.087], [-15.961, 5.408, 22.087], [-15.081, 2.665, 22.087], [-19.48, 7.237, 22.087], [-18.601, 4.494, 22.087], [-17.721, 1.75, 22.087]]}, "structure_relaxed_by_DFT": {"cell_angstrom": [[-0.0, 9.143, 0.0], [-13.197, -4.572, 0.0], [0.0, 0.0, 27.587]], "elements": ["Ta", "Ta", "Ta", "Ta", "Ta", "Ta", "Ta", "Ta", "Ta", "Ta", "Ta", "Ta", "Ta", "Ta", "Ta", "N", "N", "N", "N", "N", "Ta", "Ta", "Ta", "Ta", "Ta", "Ta", "Ta", "Ta", "Ta", "Ta", "Ta", "Ta", "Ta", "Ta", "Ta", "N", "N", "N", "N", "N", "N", "N", "N", "N", "N", "Ta", "Ta", "Ta", "Ta", "Ta", "Ta", "Ta", "Ta", "Ta", "Ta", "Ta", "Ta", "Ta", "Ta", "Ta", "N", "N", "N", "N", "N", "Ta", "Ta", "Ta", "Ta", "Ta", "Ta", "Ta", "Ta", "Ta", "Ta", "Ta", "Ta", "Ta", "Ta", "Ta", "N", "N", "N", "N", "N", "N", "N", "N", "N", "N", "Ag", "Ag", "Ag", "Ag", "Ag", "Ag", "Ag", "Ag", "Ag", "Ag", "Ag", "Ag", "Ag", "Ag", "Ag", "Ag", "Ag", "Ag", "Ag", "Ag", "Ag", "Ag", "Ag", "Ag", "Ag", "Ag", "Ag", "Ag", "Ag", "Ag", "Ag", "Ag", "Ag", "Ag", "Ag", "Ag", "Ag", "Ag", "Ag", "Ag", "Ag", "Ag", "Ag", "Ag", "Ag", "Ag", "Ag", "Ag", "Ag", "Ag", "Ag", "Ag", "Ag", "Ag", "Ag", "Ag", "Ag", "Ag", "Ag", "Ag"], "positions_angstrom": [[-8.836, 2.978, 5.5], [-3.557, 2.978, 5.5], [-6.196, -1.594, 5.5], [-11.475, -1.594, 5.5], [-0.917, 7.549, 5.5], [-6.198, 1.595, 5.501], [-0.918, 1.595, 5.501], [-3.558, 6.167, 5.501], [-8.837, -2.977, 5.501], [-11.476, 1.595, 5.501], [-8.715, -0.001, 5.504], [-3.436, -0.001, 5.504], [-6.075, 4.571, 5.504], [-11.354, 4.571, 5.504], [-0.796, 4.571, 5.504], [-5.278, 0.0, 6.625], [-13.197, -4.572, 6.625], [-2.639, 4.572, 6.625], [-7.918, 4.572, 6.625], [-10.557, 0.0, 6.625], [-9.684, 1.514, 7.87], [-4.405, 1.514, 7.87], [-7.045, 6.085, 7.87], [-12.324, -3.058, 7.87], [-1.766, 6.085, 7.87], [-7.045, 3.058, 7.87], [-1.766, 3.058, 7.87], [-4.405, -1.513, 7.87], [-9.684, -1.513, 7.87], [-12.324, 3.058, 7.87], [-7.027, 0.0, 7.868], [-1.748, 0.0, 7.868], [-4.387, 4.572, 7.868], [-9.666, 4.572, 7.868], [-12.306, 0.0, 7.868], [-7.918, 1.524, 9.115], [-2.64, 1.524, 9.115], [-5.279, 6.096, 9.115], [-10.558, -3.048, 9.115], [-0.0, 6.096, 9.115], [-10.558, 3.048, 9.115], [-5.279, 3.048, 9.115], [-7.918, -1.524, 9.115], [0.0, 3.048, 9.115], [-2.64, 7.62, 9.115], [-8.801, 3.039, 10.372], [-3.527, 3.042, 10.37], [-6.167, -1.536, 10.364], [-11.442, -1.532, 10.37], [-0.887, 7.616, 10.367], [-6.164, 1.527, 10.36], [-0.888, 1.532, 10.368], [-3.526, 6.102, 10.371], [-8.802, 6.099, 10.372], [-11.442, 1.533, 10.372], [-8.79, -0.003, 10.371], [-3.516, -0.003, 10.359], [-6.152, 4.569, 10.374], [-11.428, 4.573, 10.372], [-0.873, 4.575, 10.371], [-5.282, -0.005, 11.53], [-13.203, -4.569, 11.545], [-2.646, 4.575, 11.551], [-7.917, 4.566, 11.555], [-10.552, -0.005, 11.551], [-9.662, 1.54, 12.795], [-4.387, 1.551, 12.758], [-7.034, 6.1, 12.808], [-12.321, -3.027, 12.789], [-1.756, 6.134, 12.784], [-7.012, 3.012, 12.788], [-1.746, 3.035, 12.786], [-4.404, 7.594, 12.785], [-9.668, -1.557, 12.801], [-12.313, 3.032, 12.785], [-7.059, -0.014, 12.782], [-1.805, 0.014, 12.781], [-4.422, 4.574, 12.812], [-9.703, 4.57, 12.788], [-12.336, 0.006, 12.785], [-7.903, 1.507, 13.776], [-2.658, 1.553, 13.771], [-5.283, 6.094, 13.796], [-10.581, -3.057, 13.778], [-13.213, 1.524, 13.753], [-10.562, 3.037, 13.759], [-5.259, 3.029, 13.794], [-7.921, -1.528, 13.786], [-13.199, -1.505, 13.768], [-2.663, 7.637, 13.772], [-10.059, 9.121, 15.483], [-8.826, 6.522, 15.766], [-8.121, 12.985, 15.542], [-12.563, 8.083, 15.876], [-11.414, 5.446, 15.837], [-10.69, 11.821, 15.921], [-15.155, 7.002, 15.834], [-13.911, 4.44, 15.597], [-13.36, 10.835, 15.924], [-17.862, 6.211, 15.818], [-16.643, 3.595, 15.826], [-15.915, 9.667, 15.488], [-7.349, 10.049, 15.864], [-19.33, 2.865, 15.703], [-18.637, 9.072, 15.779], [-8.98, 10.911, 17.904], [-8.052, 8.205, 17.866], [-7.124, 5.49, 17.81], [-11.588, 9.934, 17.88], [-10.662, 7.271, 17.862], [-9.728, 4.534, 17.875], [-14.287, 9.022, 17.877], [-13.31, 6.277, 17.883], [-12.414, 3.592, 17.898], [-16.897, 8.111, 17.831], [-15.956, 5.362, 17.906], [-15.046, 2.645, 17.894], [-19.563, 7.288, 17.849], [-18.604, 4.484, 17.859], [-17.659, 1.726, 17.802], [-9.807, 9.065, 19.969], [-8.928, 6.322, 19.969], [-8.048, 12.722, 19.969], [-12.447, 8.15, 19.969], [-11.567, 5.407, 19.969], [-10.687, 11.808, 19.969], [-15.086, 7.236, 19.969], [-14.206, 4.493, 19.969], [-13.327, 10.893, 19.969], [-17.726, 6.322, 19.969], [-16.846, 3.579, 19.969], [-15.966, 9.979, 19.969], [-7.168, 9.979, 19.969], [-19.485, 2.664, 19.969], [-18.606, 9.065, 19.969], [-8.928, 10.893, 22.007], [-8.048, 8.15, 22.007], [-7.168, 5.407, 22.007], [-11.567, 9.979, 22.007], [-10.687, 7.236, 22.007], [-9.807, 4.493, 22.007], [-14.206, 9.065, 22.007], [-13.327, 6.322, 22.007], [-12.447, 3.579, 22.007], [-16.846, 8.15, 22.007], [-15.966, 5.407, 22.007], [-15.086, 2.664, 22.007], [-19.485, 7.236, 22.007], [-18.606, 4.493, 22.007], [-17.726, 1.75, 22.007]]}, "run_times": ["search of a film's placings with PET-MAD (150 atoms): 62 s on 16 vCPUs (AMD EPYC).", "r²SCAN+rVV10 relaxation of a slab, 5 runs (60 to 150 atoms): 73 to 433 s each on 16 vCPUs (AMD EPYC, Intel Xeon)."]}